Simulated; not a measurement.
{"formula": "HfV(PO4)3", "space_group": "R3c", "property": "spin–orbit splittings at the band edges", "method": {"name": "r²SCAN with spin–orbit coupling", "program": "dft", "known_error": "In our tests on 11 semiconductors with no atom heavier than tellurium, r²SCAN's split-off energies were typically 5% under the measured ones (in Carrier and Wei, arXiv:cond-mat/0403409), while its gaps are usually too narrow, and its spin splittings have had only one test against measurement (Sakano et al., arXiv:1205.3005)."}, "notes": ["The bands, and so the gap, were made self-consistent with spin–orbit coupling, with no atom moved.", "Coordinates of k are in the reciprocal axes of the conventional cell.", "The remaining notes are on the crystal's structure and ground state.", "The gap in r²SCAN is typically 20 to 30% too narrow, by our tests."], "structure": {"cell": {"a": 8.623, "c": 21.953}, "sites": [["Hf", "6a", 0, 0, -0.0052], ["V", "6a", 0, 0, 0.2172], ["P", "18b", 0.0673, 0.3771, 0.2754], ["O", "18b", 0.0125, 0.1917, 0.5521], ["O", "18b", 0.0599, 0.1943, 0.2644], ["O", "18b", 0.1279, 0.4564, 0.6178], ["O", "18b", 0.1873, 0.4643, 0.3313]], "relaxed_in": "r²SCAN", "starting_structure": "a guess, made by putting other elements into a known structure and scaling its cell"}, "values": {"r²SCAN_gap_without_the_coupling_eV": 1.65, "r²SCAN_gap_with_the_coupling_eV": 1.64, "valence_top_at": "Γ", "conduction_bottom_at": "zone-boundary point k = (0, 0.5, 1)", "valence_spin_splitting_meV": 0, "valence_spin_splitting_coefficient_α_eV_Å": "under 0.05", "conduction_spin_splitting_meV": 0, "conduction_spin_splitting_coefficient_α_eV_Å": "under 0.05"}, "ground_state": {"method": "r²SCAN", "program": "dft", "energy_above_hull_meV_per_atom": 51, "magnetic_order": "none"}, "notes_on_the_results": {"notes": ["Without the coupling, neither edge is a threefold level that lies clear of the other bands, so no split-off energy is given.", "Spins at the valence edge: the band's two branches lie within 1 meV of each other. Near Γ they have no splitting that is linear in k, or one with a coefficient under 0.05 eV Å.", "Spins at the conduction edge: the band's two branches lie within 1 meV of each other. Near the zone-boundary point k = (0, 0.5, 1) they have no splitting that is linear in k, or one with a coefficient under 0.05 eV Å. The fit gives about 0.017, which is too small to be resolved here."]}, "run_times": {"this_property": ["r²SCAN+SOC single point with band energies (34 atoms, 3×3×3 k-mesh, with a search for the band edges over many further k-points): 83 s on 16 vCPUs (AMD EPYC)."]}}